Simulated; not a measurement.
{"material": "amorphous Hf₄₀Zr₂₆Al₁₈Ta₁₆ oxide", "family": "amorphous high-κ oxides", "design": {"base": "Hf", "second": "Ta", "second_percent": 16, "third": "Al", "third_percent": 18, "fourth": "Zr", "fourth_percent": 26, "nitrogen": 0}, "nominal_atomic_percent": {"Al": 6.02, "Hf": 13.38, "O": 66.56, "Ta": 5.35, "Zr": 8.7}, "method": "One cell of this glass, which learned potentials quenched from the melt and DFT then relaxed. One cell's values scatter about the glass's. Springs kept the hot anions from pairing. So fast a quench leaves more disorder than a real glass has, and the composition may really crystallise or unmix. VASP then calculated the cells in r²SCAN+rVV10 at one k-point, without spin. A cell counts as relaxed if no force is over 0.15 eV/Å. A learned potential proposes how the ions follow a strain or a field, and directions in which it slides are pinned. That can leave one cell's modulus a fifth too high. The moduli are Voigt's averages, an upper bound. Neighbours are counted within 1.32 times the cation's usual distance to its three nearest anions, and their means are over the cations. The mean bond length averages each kind of bond's median. The formation energy is from the elements' crystals and molecules, whose runs had their own cutoff and k-meshes, with no correction. The electrons' responses are plain r²SCAN's. The spectrum is of independent electrons on a finer mesh, with the empty bands raised by HSE06's shift. Tauc's line is fitted where α is 30,000 to 200,000 per cm, and no gap is given where it ends well below the cells' lowest transitions. The index is at 633 nm, from ε∞ in a finite field, with that spectrum's dispersion.", "check_against_measurements": {"summary": "Against measurements on dense films and bulk glasses of oxides and oxynitrides, this method's mean error, and its root-mean-square error in a change, were: density 1% low and 5% (45 cases); Young's modulus 18% low and 21% (29 cases); index 1% high and 3% (34 cases); dielectric constant κ 3% low and 37% (76 cases); Tauc gap 13% low and 23% (31 cases, and 1 with no value). Over amorphous materials of all sorts, they were 1% high and 2% for 50 bond lengths, and 1% high and 13% for 53 coordination numbers. No formation energy or thermal conductivity was compared.", "properties": {"density": {"bar": "met", "least_change_taken_as_resolved": "12%"}, "Young's modulus": {"bar": "missed, with an error in a change of 21% (23% among films), against a bar of 11% and 64% for predicting no change", "least_change_taken_as_resolved": "26%"}, "refractive index": {"bar": "missed, with an error in a change of 4.1% among films, against a bar of 3.5% and 19% for predicting no change", "least_change_taken_as_resolved": "7%"}, "dielectric constant κ": {"bar": "missed, with an error in a change of 37% (45% among films), against a bar of 15% and 90% for predicting no change", "least_change_taken_as_resolved": "57%"}, "Tauc gap": {"bar": "missed, with an error in a change of 23%, against a bar of 9% and 39% for predicting no change", "least_change_taken_as_resolved": "26%"}, "mean bond length": {"bar": "missed, with an error in a change of 2.7% among films, against a bar of 2% and 22% for predicting no change", "least_change_taken_as_resolved": "4%"}, "mean coordination number": {"bar": "missed, with an error in a change of 13% (15% among films), against a bar of 10% and 69% for predicting no change", "least_change_taken_as_resolved": "17%"}}}, "atoms_in_the_cell": {"Al": 6, "Hf": 13, "O": 66, "Ta": 6, "Zr": 8}, "density_g_per_cm3": 7.731, "youngs_modulus_gpa": 146.336, "mean_coordination": 6.242, "mean_bond_length_angstrom": 2.059, "formation_energy_ev_per_atom": -3.49, "static_dielectric_constant": 20.348, "refractive_index": 2.125, "tauc_gap_ev": 4.856, "bulk_modulus_gpa": 114.727, "shear_modulus_gpa": 56.833, "electronic_dielectric_constant": 4.371, "hse06_gap_between_levels_at_gamma_ev": 4.657, "failures": [], "structure_from_the_learned_potential": {"cubic_cell_side_angstrom": 10.538, "positions_angstrom": {"Al": [[7.159, 2.908, 10.264], [2.688, 1.634, 1.704], [4.007, 10.444, 7.584], [3.771, 10.349, 3.661], [1.011, 9.708, 3.68], [2.686, 7.93, 2.69]], "Hf": [[0.75, 9.921, 0.674], [3.204, 3.167, 4.798], [3.35, 2.868, 9.353], [8.14, 10.265, 1.361], [6.124, 2.252, 2.951], [6.172, 5.085, 5.02], [0.853, 5.492, 9.554], [6.081, 7.998, 2.56], [0.03, 2.293, 9.849], [6.09, 8.203, 7.639], [4.512, 10.09, 0.368], [8.402, 4.412, 2.044], [8.147, 0.501, 8.787]], "O": [[5.523, 3.281, 9.272], [7.173, 4.207, 6.595], [2.272, 10.122, 7.28], [7.664, 6.502, 4.803], [8.421, 0.325, 5.026], [7.834, 1.264, 2.647], [5.885, 7.228, 9.389], [1.996, 2.939, 6.432], [7.0, 1.051, 10.453], [4.88, 3.837, 3.58], [8.943, 3.363, 0.286], [7.944, 6.412, 1.454], [0.34, 5.855, 0.968], [3.164, 7.691, 7.198], [4.202, 1.647, 7.829], [0.612, 0.369, 4.944], [9.314, 8.562, 0.636], [4.159, 8.704, 2.07], [5.089, 9.626, 6.447], [1.133, 1.411, 0.772], [1.017, 8.385, 2.226], [1.266, 4.414, 4.458], [7.853, 6.852, 7.661], [9.921, 1.117, 8.056], [7.273, 5.107, 9.688], [1.588, 5.473, 7.232], [10.375, 3.916, 8.292], [10.076, 2.622, 5.721], [3.969, 4.298, 0.622], [0.527, 9.481, 9.252], [9.464, 0.555, 10.516], [7.4, 3.912, 3.729], [2.621, 8.899, 4.182], [1.714, 1.883, 8.707], [6.55, 3.513, 1.337], [10.095, 10.415, 2.586], [6.848, 0.717, 7.236], [5.601, 9.606, 3.934], [3.707, 4.938, 8.58], [3.377, 5.49, 5.05], [7.932, 8.734, 2.863], [4.801, 9.648, 8.962], [2.642, 6.14, 2.484], [3.741, 1.523, 0.205], [5.23, 6.376, 1.17], [1.512, 3.77, 10.441], [9.781, 5.568, 3.149], [10.008, 8.104, 4.447], [10.526, 7.987, 7.011], [7.827, 2.695, 8.563], [4.658, 0.944, 2.369], [4.721, 3.799, 6.16], [7.521, 8.783, 6.154], [1.85, 7.154, 9.385], [2.651, 9.582, 0.203], [7.696, 9.097, 8.895], [9.574, 5.512, 6.271], [2.604, 3.188, 2.646], [2.216, 0.225, 2.673], [5.429, 6.463, 6.636], [6.129, 1.713, 4.976], [9.579, 6.226, 9.264], [6.405, 9.181, 0.893], [5.351, 6.348, 3.55], [10.039, 3.098, 2.664], [3.487, 1.242, 4.771]], "Ta": [[4.249, 5.171, 2.276], [3.533, 5.91, 6.82], [8.91, 7.409, 5.873], [6.639, 10.433, 5.372], [0.483, 4.278, 6.139], [1.446, 8.433, 8.041]], "Zr": [[8.025, 7.296, 9.933], [0.964, 1.197, 6.84], [9.635, 1.446, 3.949], [5.278, 5.372, 9.874], [9.572, 7.459, 2.463], [6.012, 2.601, 7.285], [8.479, 4.767, 8.054], [0.929, 4.52, 2.36]]}}, "structure_relaxed_by_dft": {"cubic_cell_side_angstrom": 10.477, "positions_angstrom": {"Al": [[7.079, 2.877, 10.202], [2.748, 1.565, 1.728], [3.983, 10.41, 7.522], [3.719, 10.26, 3.699], [0.947, 9.542, 3.737], [2.696, 7.847, 2.67]], "Hf": [[0.782, 9.85, 0.708], [3.171, 3.165, 4.788], [3.334, 2.848, 9.314], [8.109, 10.197, 1.371], [6.092, 2.243, 2.95], [6.207, 5.092, 4.957], [0.833, 5.467, 9.484], [6.098, 7.881, 2.534], [0.037, 2.258, 9.823], [5.983, 8.159, 7.571], [4.535, 9.996, 0.358], [8.374, 4.409, 1.997], [8.096, 0.499, 8.729]], "O": [[5.496, 3.275, 9.204], [7.154, 4.199, 6.539], [2.263, 10.059, 7.257], [7.644, 6.544, 4.671], [8.379, 0.357, 4.994], [7.793, 1.274, 2.634], [5.808, 7.199, 9.317], [2.002, 3.004, 6.468], [6.93, 1.027, 10.406], [4.872, 3.809, 3.612], [8.856, 3.338, 0.243], [7.829, 6.419, 1.514], [0.197, 5.784, 0.951], [3.27, 7.654, 7.291], [4.176, 1.667, 7.757], [0.614, 0.355, 4.936], [9.274, 8.506, 0.638], [4.176, 8.59, 2.041], [5.021, 9.592, 6.36], [1.177, 1.392, 0.784], [1.022, 8.285, 2.212], [1.237, 4.286, 4.39], [7.78, 6.816, 7.58], [9.863, 1.105, 7.996], [7.229, 5.114, 9.654], [1.538, 5.573, 7.176], [10.33, 3.903, 8.229], [10.028, 2.621, 5.699], [3.922, 4.244, 0.574], [0.547, 9.439, 9.208], [9.413, 0.554, 10.458], [7.397, 3.89, 3.689], [2.612, 8.784, 4.185], [1.703, 1.857, 8.68], [6.483, 3.509, 1.331], [10.043, 10.341, 2.57], [6.79, 0.702, 7.188], [5.568, 9.568, 3.885], [3.622, 4.886, 8.523], [3.24, 5.466, 4.998], [7.904, 8.724, 2.88], [4.805, 9.615, 8.879], [2.606, 6.064, 2.424], [3.76, 1.476, 0.187], [5.205, 6.29, 1.158], [1.473, 3.764, 10.425], [9.743, 5.518, 3.157], [10.024, 8.133, 4.427], [10.452, 7.984, 6.984], [7.765, 2.672, 8.501], [4.592, 0.953, 2.383], [4.674, 3.872, 6.145], [7.462, 8.75, 6.118], [1.848, 7.123, 9.425], [2.672, 9.501, 0.199], [7.643, 9.042, 8.809], [9.505, 5.517, 6.205], [2.665, 3.17, 2.616], [2.189, 0.161, 2.675], [5.407, 6.448, 6.501], [6.066, 1.744, 4.972], [9.518, 6.232, 9.174], [6.418, 9.055, 0.857], [5.26, 6.292, 3.533], [9.981, 3.06, 2.583], [3.408, 1.224, 4.801]], "Ta": [[4.214, 5.079, 2.256], [3.528, 5.852, 6.76], [8.877, 7.402, 5.861], [6.602, 10.369, 5.325], [0.483, 4.285, 6.101], [1.473, 8.368, 8.029]], "Zr": [[7.952, 7.296, 9.881], [0.978, 1.213, 6.803], [9.602, 1.45, 3.92], [5.222, 5.347, 9.801], [9.52, 7.405, 2.474], [5.986, 2.594, 7.197], [8.425, 4.752, 8.025], [0.941, 4.462, 2.291]]}}, "run_times": ["melt and quench on the learned potential PET-MAD-S 1.6 (with VASP's single points, to correct its pressure), 6 runs (99 to 104 atoms): 4,705 to 6,306 s each on 4 vCPUs (AMD EPYC).", "r²SCAN+rVV10 relaxation in VASP, 6 runs (99 to 104 atoms): 306 to 815 s each on 16 vCPUs (AMD EPYC, Intel Xeon).", "r²SCAN response to a field in VASP, 4 runs (99 to 104 atoms): 1,422 to 2,282 s each on 16 vCPUs (AMD EPYC, Intel Xeon).", "r²SCAN+rVV10 force constants in VASP, 4 runs (99 to 104 atoms): 561 to 750 s each on 16 vCPUs (AMD EPYC, Intel Xeon).", "r²SCAN+rVV10 elastic constants in VASP, 6 runs (99 to 104 atoms): 919 to 1,283 s each on 16 vCPUs (AMD EPYC, Intel Xeon).", "HSE06 levels in VASP, 4 runs (99 to 104 atoms): 131 to 288 s each on 16 vCPUs (AMD EPYC).", "r²SCAN optical spectrum in VASP, 4 runs (99 to 104 atoms): 530 to 1,411 s each on 16 vCPUs (AMD EPYC, Intel Xeon).", "r²SCAN response to a field in VASP (again, by damped steps, as the Born charges had missed their sum rule) (104 atoms): 3,572 s on 16 vCPUs (AMD EPYC)."]}